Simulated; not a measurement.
{"formula": "Zr5Mn", "space_group": "Cmmm", "property": "electric field gradients and quadrupole couplings", "method": {"name": "r²SCAN", "program": "dft", "known_error": "In our tests on 74 crystals, 83 quadrupole couplings of various elements lay typically 10% from the measured ones, and within 25% four times in five, though small ones can be far off."}, "notes": ["The gradients are for atoms at rest. Vzz is the tensor's principal value of largest size. A coupling is the size of eQVzz/h, for the isotope's tabulated quadrupole moment Q (Stone, IAEA, INDC(NDS)-0833, 2021). A site's number counts its element's sites in the structure's order."], "caution": "Some of these results are doubtful; see the notes after them.", "values": {"sites": {"Zr1": {"Vzz_1e21_V_per_m2": -4.0, "asymmetry": 0.62, "isotope": "91Zr", "quadrupole_coupling_size_MHz": 17.0, "highest_NQR_line_MHz": 4.8}, "Zr2": {"Vzz_1e21_V_per_m2": 7.87, "asymmetry": 0.03, "isotope": "91Zr", "quadrupole_coupling_size_MHz": 33.5, "highest_NQR_line_MHz": 10.0}, "Zr3": {"Vzz_1e21_V_per_m2": 6.91, "asymmetry": 0.49, "isotope": "91Zr", "quadrupole_coupling_size_MHz": 29.4, "highest_NQR_line_MHz": 8.45}, "Mn": {"Vzz_1e21_V_per_m2": 2.9, "asymmetry": 0.1, "Vzz_axis": "along b", "isotope": "55Mn", "quadrupole_coupling_size_MHz": 23.2, "highest_NQR_line_MHz": 6.93}}}, "structure": {"cell": {"a": 4.963, "b": 15.427, "c": 3.3}, "sites": [["Zr", "2a", 0, 0, 0], ["Zr", "4i", 0, 0.3696, 0], ["Zr", "4j", 0, 0.1839, 0.5], ["Mn", "2c", 0.5, 0, 0.5]], "relaxed_in": "r²SCAN", "starting_structure": "a calculated one from the Alexandria database"}, "ground_state": {"method": "r²SCAN", "program": "dft", "energy_above_hull_meV_per_atom": 114, "magnetic_order": "none"}, "notes_on_the_results": {"notes": ["By Löwdin's projections, Mn's d orbitals hold 6.03 electrons, and dxy + dx²−y² − (dxz + dyz)/2 − dz² is −0.09, with z along the axis of Vzz. These counts move charge from anions to cations, so they compare only between sites with like neighbours, and to about 0.03 electron. A positive imbalance makes Vzz more positive, but uneven p orbitals, which aren't counted, often outweigh it.", "At Zr1, Zr2 and Zr3, a coarser mesh of k-points may change the gradient by up to a quarter, or by 0.04 × 10²¹ V/m² where it is small."]}, "run_times": {"this_property": ["r²SCAN single point with electric field gradients (6 atoms, 3,264 k-points): 21 s on 16 vCPUs (AMD EPYC).", "r²SCAN single point with electric field gradients (6 atoms, 1,512 k-points): 42 s on 4 vCPUs (Intel Xeon).", "r²SCAN single point (6 atoms, 720 k-points): 30 s on 4 vCPUs (Intel Xeon).", "Together these used 10 vCPU-minutes."]}}